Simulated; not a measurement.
{"formula": "YCuPb", "space_group": "P6_3mc", "property": "orbital make-up of the electronic states", "method": {"name": "r²SCAN, with Löwdin's projections of the states", "program": "our DFT code", "known_error": "In our tests on 61 crystals, our DFT code and VASP agreed within 0.05 eV on a centre and 1 point on a share nine times in ten, but another choice of orbitals often changes a share by 10 to 60% of itself, and typically moves a centre by 0.1 eV, or by 0.3 for an early metal's d and 0.7 for a metal's p."}, "notes": ["Our DFT code projects the states on free atoms' orbitals, made orthogonal by Löwdin's method, and our own script averages over energy, so counts and shares are approximate.", "A shell's centre is the mean energy of the middle 80% of its filled states, over all its element's atoms, and its marks are the means around their 10% and 90% points. Its count includes its share of the bonds, so a formally empty shell has one too.", "Energies are from the Fermi level, and states are counted down to −12 eV, or −17 for Y 4d, Pb 6s and Pb 6p. A shell may have gaps between its marks, so its centre is a mean and needn't be a level. Weight in a distant band can pull a mark far out, and the centre too.", "Densities of states are of both spins, and are converged to about 5%, except beside narrow peaks and in dips. Those at the Fermi level are averaged over about 0.1 eV, so beside a steep edge they take in its tail.", "The rest of the states lies in shells that aren't named, such as most elements' outer s, or in no orbital, as between the atoms. Most metals' empty p shells aren't projected on, so their neighbours' counts and shares take in part of that weight.", "The d shell of Y is wide enough to take in part of the neighbours' states, so its weight in the filled states and at the Fermi level can be too high.", "These states are calculated without spin–orbit coupling, which would split Pb 6p.", "The remaining notes are on the crystal's structure and ground state.", "A real form can lie above another if it is made at high pressure or temperature. DFT can also misrank two forms, as r²SCAN puts rutile above anatase, and hcp Co above bcc."], "structure": {"cell": {"a": 4.579, "c": 7.4}, "sites": [["Y", "2a", 0, 0, 0], ["Cu", "2b", "1/3", "2/3", 0.1717], ["Pb", "2b", "1/3", "2/3", 0.7702]], "relaxed_in": "r²SCAN", "starting_structure": "a calculated one from the Materials Project"}, "values": {"filled_shells": {"Y 4d": {"electrons_per_atom": 2.1, "centre_eV": -2.53, "lower_mark_eV": -7.2, "upper_mark_eV": -0.8}, "Cu 3d": {"electrons_per_atom": 9.7, "centre_eV": -3.43, "lower_mark_eV": -3.9, "upper_mark_eV": -2.7}, "Pb 6s": {"electrons_per_atom": 1.5, "centre_eV": -9.52, "lower_mark_eV": -10.2, "upper_mark_eV": -6.4}, "Pb 6p": {"electrons_per_atom": 3.3, "centre_eV": -2.74, "lower_mark_eV": -4.9, "upper_mark_eV": -1.2}}, "states_at_the_fermi_level_per_eV_per_atom": 0.12, "mean_states_per_eV_per_atom_in_ranges_from_the_fermi_level": {"−1.5 to 0 eV": 0.41, "−0.3 to 0 eV": 0.068, "0 to 0.3 eV": 0.23, "0 to 1.5 eV": 0.48}, "shares_at_the_fermi_level_percent": {"Y 4d": 63, "Pb 6p": 19, "Cu 3d": 9, "Pb 6s": 1, "the rest": 9}, "states_at_the_fermi_level_per_eV_per_atom_of_its_element": {"Y 4d": 0.23, "Cu 3d": 0.032, "Pb 6s": 0.003, "Pb 6p": 0.069}}, "ground_state": {"method": "r²SCAN", "program": "our DFT code", "energy_above_hull_meV_per_atom": 21, "magnetic_order": "none"}, "notes_on_the_results": {"notes": ["Within 1.5 eV of the Fermi level the density of states, per eV and atom and averaged over about 0.1 eV, is highest (1.11) at the lower end of that range. Within 1.5 eV of the Fermi level it is lowest (0.056) at −0.20 eV.", "The remaining notes are on the crystal's structure and ground state.", "The crystal lies 21 meV per atom above another structure of this formula, one built by analogy with a form of YAuPb, in space group F-43m."]}, "run_times": {"this_property": ["Our DFT code, r²SCAN single point with density of states (6 atoms, 405 k-points, 2,601-point k-mesh for the density of states): 50 s on 4 vCPUs (AMD EPYC)."]}}